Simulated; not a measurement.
{"formula": "Sc6CuGa5", "space_group": "Cmmm", "property": "plasma frequency and Fermi velocity", "method": {"name": "r²SCAN", "program": "The DFT code and BoltzTraP2 26.3.1", "known_error": "In our tests on 28 metals, its plasma frequencies missed the measured ones by 13% in the median and were mostly too high, most of all in the magnets Fe and FeSn, at 1.7 and 2.6 times the measured."}, "notes": ["BoltzTraP2 interpolated the bands from 430 irreducible k-points. The sums over the Fermi surface are at 300 K, without spin–orbit coupling. The plasma frequency is Drude's, unscreened. All electrons are taken to have one mean free path λ, which isn't calculated. Correlations that make electrons heavier are left out."], "structure": {"cell": {"a": 4.71, "b": 14.143, "c": 6.626}, "sites": [["Sc", "4k", 0, 0, 0.2474], ["Sc", "8n", 0, 0.3347, 0.2465], ["Cu", "2b", 0.5, 0, 0], ["Ga", "2c", 0.5, 0, 0.5], ["Ga", "4i", 0, 0.1622, 0], ["Ga", "4j", 0, 0.1674, 0.5]], "relaxed_in": "r²SCAN", "starting_structure": "a calculated one from the Alexandria database"}, "values": {"plasma_frequency_eV": 2.72, "rms_fermi_velocity_1e5_m_per_s": 3.15, "resistivity_times_mean_free_path_1e-16_ohm_m2": 23.1, "lowest_plasma_frequency_eV": 2.55, "highest_plasma_frequency_eV": 2.81, "resistivity_times_mean_free_path_along_best_axis_1e-16_ohm_m2": 21.9, "resistivity_times_mean_free_path_along_worst_axis_1e-16_ohm_m2": 24.5}, "ground_state": {"method": "r²SCAN", "program": "dft", "energy_above_hull_meV_per_atom": 43, "magnetic_order": "none"}, "notes_on_the_results": {"notes": ["The plasma frequency is 2.81 eV along c, 2.80 along b and 2.55 along a, with a root mean square of 2.72. On their own k-mesh, these sums have 0.53 states per eV and atom at the Fermi level.", "The resistivity times λ is 21.9 × 10⁻¹⁶ Ω m² along b, 23.0 along c and 24.5 along a, with a harmonic mean of 23.1."]}, "run_times": {"this_property": ["r²SCAN single point with band energies, 5 runs (12 atoms, 192 k-points): from 9 s (bands at 70 k-points) to 22 s (bands at 320 k-points) on 16 vCPUs (AMD EPYC), summing to 84 s.", "BoltzTraP2, band interpolation and Boltzmann transport, 3 runs (12 atoms, 7 bands): from 3 s (70 irreducible k-points) to 4 s (430 irreducible k-points) on 4 vCPUs (Intel Xeon), summing to 10 s.", "Together these used 23 vCPU-minutes."]}}